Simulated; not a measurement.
{"formula": "Ba2CuAu3", "space_group": "Fmmm", "property": "Mössbauer parameters", "of": {"nucleus": "197Au"}, "method": {"name": "r²SCAN", "program": "our DFT code", "known_error": "Those of linear gold(I) were 11 to 38% too small, and those of square-planar gold(III) up to 1.9 mm/s off, most of all where the measured one is near zero."}, "notes": ["Spin–orbit coupling is left out, which can move the gradients at and beside Au. In our tests it moved some heavy elements' by next to nothing, and Bi's in Bi₂Se₃ by over half.", "The line was fitted to shifts from −1.47 to +2.45 mm/s, so one outside that range may be further off."], "structure": {"cell": {"a": 8.605, "b": 9.407, "c": 16.31}, "sites": [["Ba", "8f", 0.25, 0.25, 0.25], ["Ba", "8g", 0.2456, 0, 0], ["Cu", "8i", 0, 0, 0.3333], ["Au", "8i", 0, 0, 0.1747], ["Au", "16m", 0, 0.2364, 0.413]], "relaxed_in": "r²SCAN", "starting_structure": "a calculated one from the Alexandria database"}, "values": {"sites": {"Au1": {"isomer_shift_mm_per_s": null, "quadrupole_splitting_mm_per_s": 2.62, "Vzz_1e21_V_per_m2": 24.5, "asymmetry": 0.23, "Vzz_axis": "along a"}, "Au2": {"isomer_shift_mm_per_s": null, "quadrupole_splitting_mm_per_s": 2.71, "Vzz_1e21_V_per_m2": 25.3, "asymmetry": 0.2, "Vzz_axis": "along a"}}}, "ground_state": {"method": "r²SCAN", "program": "our DFT code", "energy_above_hull_meV_per_atom": 16, "magnetic_order": "none"}, "repeats": [{"of": "a Mössbauer calculation", "report": ["Where the record gives no value, any figure that this repeat has for it isn't a value either.", "Mössbauer parameters of ¹⁹⁷Au, by VASP in r²SCAN, for the crystal at rest and without moments. Every atom is held where it was in our DFT code's calculation of the quadrupole splitting.", "Au1: quadrupole splitting +2.71 mm/s, from Vzz = +25.3 along a and η = 0.28.", "Au2: quadrupole splitting +2.80 mm/s, from Vzz = +26.2 along a and η = 0.25.", "The isomer shift isn't repeated, since VASP gives no density at a nucleus.", "Vzz is in 10²¹ V/m², and the splitting is for Q = +547 mb.", "Spin–orbit coupling is left out, which can move the gradients at and beside Au.", "The number of sites follows from the structure, which the repeat holds, so it isn't checked.", "In our repeats of about 150 crystals, VASP's gradients of over 10²¹ V/m² at Os to Hg differed in size from those of our DFT code by a median 19%, and were the larger four times in five."]}], "notes_on_the_results": {"notes": ["The parameters are for atoms at rest. Velocities are for the γ ray of 77.3 keV. The splitting has the sign of eQVzz, for the ground level's tabulated quadrupole moment Q of +547 mb (Stone, IAEA, INDC(NDS)-0833, 2021). A site's number counts its element's sites in the structure's order.", "At Au1 the isomer shift comes out as +6.04 mm/s.", "At Au2 the isomer shift comes out as +5.97 mm/s.", "By Löwdin's projections in our DFT code, Au1's d orbitals hold 9.74 electrons, and dxy + dx²−y² − (dxz + dyz)/2 − dz² is −0.01, with z along the axis of Vzz; Au2's d orbitals hold 9.74 electrons, and dxy + dx²−y² − (dxz + dyz)/2 − dz² is −0.01, with z along the axis of Vzz. These counts move charge from anions to cations, so they compare only between sites with like neighbours, and to about 0.03 electron. A positive imbalance makes Vzz more positive, but uneven p orbitals, which aren't counted, often outweigh it.", "The isomer shift is against a source in Pt, from the density at the nucleus by a straight line that is fitted to the measured shifts of 12 sites. It misses those by nearly a fifth of their range, so the shift isn't given as a value."]}, "run_times": {"this_property": ["Our DFT code, r²SCAN single point with electric field gradients (12 atoms, 600 k-points): 96 s on 4 vCPUs (Intel Xeon).", "Our DFT code, r²SCAN single point with electric field gradients on a coarser k-mesh as a check (12 atoms, 252 k-points): 28 s on 4 vCPUs (Intel Xeon).", "Our DFT code, r²SCAN single point (12 atoms, 252 k-points): 77 s on 4 vCPUs (AMD EPYC).", "Together these used 13 vCPU-minutes."]}}